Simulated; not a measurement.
{"formula": "BaRuSn3", "space_group": "I4mm", "property": "Mössbauer parameters", "of": {"nucleus": "99Ru"}, "method": {"name": "r²SCAN", "program": "dft", "known_error": "In our tests its isomer shifts missed 11 measured ones by 0.06 mm/s on average, of a range of 1.9."}, "notes": ["The parameters are for atoms at rest. Velocities are for the γ ray of 89.4 keV. The coupling is eQVzz, for the excited level's tabulated quadrupole moment Q of +231 mb (Stone, IAEA, INDC(NDS)-0833, 2021).", "The isomer shift is against Ru metal, from the density at the nucleus by a straight line that is fitted to the measured shifts of 11 sites. Four of those are complex ions, which we calculated in salts of our own choice. We haven't compared this nucleus's calculated couplings with measured ones.", "Spin–orbit coupling is left out, which can move the gradients at and beside Sn. In our tests it moved some heavy elements' by next to nothing, and Bi's in Bi₂Se₃ by over half."], "structure": {"cell": {"a": 4.905, "c": 11.186}, "sites": [["Ba", "2a", 0, 0, 0], ["Ru", "2a", 0, 0, 0.3403], ["Sn", "2a", 0, 0, 0.5688], ["Sn", "4b", 0, 0.5, 0.2515]], "relaxed_in": "r²SCAN", "starting_structure": "a calculated one from the Alexandria database"}, "values": {"sites": {"Ru": {"isomer_shift_mm_per_s": -0.49, "quadrupole_coupling_mm_per_s": 0.22, "Vzz_1e21_V_per_m2": 2.88, "asymmetry": 0, "Vzz_axis": "along c (towards a neighbouring Sn)"}}}, "ground_state": {"method": "r²SCAN", "program": "dft", "energy_above_hull_meV_per_atom": 53, "magnetic_order": "none"}, "notes_on_the_results": {"notes": ["By Löwdin's projections, Ru's d orbitals hold 7.61 electrons, and dxy + dx²−y² − (dxz + dyz)/2 − dz² is −0.01, with z along the axis of Vzz. These counts move charge from anions to cations, so they compare only between sites with like neighbours, and to about 0.03 electron. A positive imbalance makes Vzz more positive, but uneven p orbitals, which aren't counted, often outweigh it."]}, "run_times": {"this_property": ["r²SCAN single point with electric field gradients (5 atoms, 3,200 k-points): 19 s on 16 vCPUs (AMD EPYC).", "r²SCAN single point with electric field gradients (5 atoms, 1,600 k-points): 32 s on 4 vCPUs (AMD EPYC).", "r²SCAN single point (5 atoms, 600 k-points): 17 s on 4 vCPUs (AMD EPYC).", "Together these used 8.3 vCPU-minutes."]}}